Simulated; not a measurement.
{"formula": "Hf4InGaC2", "space_group": "P-6m2", "property": "plasma frequency and Fermi velocity", "method": {"name": "r²SCAN", "program": "The DFT code and BoltzTraP2 26.3.1", "known_error": "In our tests on 28 metals, its plasma frequencies missed the measured ones by 13% in the median and were mostly too high, most of all in the magnets Fe and FeSn, at 1.7 and 2.6 times the measured."}, "notes": ["BoltzTraP2 interpolated the bands from 320 irreducible k-points. The sums over the Fermi surface are at 300 K, without spin–orbit coupling. The plasma frequency is Drude's, unscreened. All electrons are taken to have one mean free path λ, which isn't calculated. Correlations that make electrons heavier are left out."], "values": {"plasma_frequency_eV": 4.11, "rms_fermi_velocity_1e5_m_per_s": 6.63, "resistivity_times_mean_free_path_1e-16_ohm_m2": 20.0, "lowest_plasma_frequency_eV": 1.63, "highest_plasma_frequency_eV": 4.9, "resistivity_times_mean_free_path_along_best_axis_1e-16_ohm_m2": 14.4, "resistivity_times_mean_free_path_along_worst_axis_1e-16_ohm_m2": 88.7}, "structure": {"cell": {"a": 3.297, "c": 14.361}, "sites": [["Hf", "2g", 0, 0, 0.3443], ["Hf", "2h", "1/3", "2/3", 0.1726], ["In", "1a", 0, 0, 0], ["Ga", "1d", "1/3", "2/3", 0.5], ["C", "2i", "2/3", "1/3", 0.2576]], "relaxed_in": "r²SCAN", "starting_structure": "a calculated one from the Open Quantum Materials Database"}, "ground_state": {"method": "r²SCAN", "program": "dft", "energy_above_hull_meV_per_atom": 21, "magnetic_order": "none"}, "notes_on_the_results": {"notes": ["The plasma frequency is 4.90 eV in the ab plane and 1.63 along c, with a root mean square of 4.11. On their own k-mesh, these sums have 0.25 states per eV and atom at the Fermi level.", "The resistivity times λ is 14.4 × 10⁻¹⁶ Ω m² in the ab plane and 88.7 along c, with a harmonic mean of 20.0."]}, "run_times": {"this_property": ["r²SCAN single point with band energies, 2 runs (8 atoms, 432 k-points): 23 s (bands at 72 k-points) and 29 s (bands at 132 k-points) on 4 vCPUs (AMD EPYC).", "r²SCAN single point with band energies, 3 runs (8 atoms, 432 k-points, bands at 320 k-points): 16 to 21 s each on 16 vCPUs (AMD EPYC), summing to 54 s.", "BoltzTraP2, band interpolation and Boltzmann transport, 3 runs (8 atoms, 5 bands): from 5 s (132 irreducible k-points) to 8 s (320 irreducible k-points) on 4 vCPUs (AMD EPYC), summing to 19 s.", "Together these used 19 vCPU-minutes."]}}